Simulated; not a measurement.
{"series": "on bare Ir(111): first TiL₄ dissociates at its bond to L; and in this step the fragment gives L to the face", "what_changes": "the ligand L", "about": "These values are gathered from the members' own records, and the series may have further members that aren't given here. A pair of members is compared in the methods that have both. The methods disagree on it if two put it in opposite orders, each by more than any stated margin, and it's otherwise too close to tell if one is within that margin. Signs are counted likewise. A percentage is null where the mean size is within the margin. Agreement between methods doesn't show that they're right.", "quantities": [{"quantity": "the barrier from the lowest earlier minimum on the surface to the saddle, in eV", "methods_and_checks": ["Plane-wave PAW DFT on slabs in the DFT code, with no zero-point terms. A learned potential proposed the structures, r²SCAN+rVV10 converged them, and any other method is a single point on those. This sort of step hasn't been checked against measurements. Where 17 of our saddles' energies from the gas were set against experiments, mostly for small molecules on silicon and metals, r²SCAN+rVV10 was off by 0.38 eV on average (70% of their mean size), and too low in 16. On the same structures the error was 0.30 eV (55%) in rev-vdW-DF2, 0.28 eV (51%) in RPBE. RPBE has no dispersion term, so can put a state that dispersion binds, as it does a large adsorbed molecule, far too high. The methods' agreement is therefore also counted without it."], "members": [{"member": "Cl", "r²SCAN+rVV10": 0.46, "rev-vdW-DF2": 0.42, "RPBE": 0.46}, {"member": "NMe₂", "r²SCAN+rVV10": 1.07, "rev-vdW-DF2": 0.96, "RPBE": 0.81}], "agreement": {"margin": 0.03, "all methods but RPBE": {"on_each_member's_sign": {"agree": 2, "disagree": 0}, "on_each_pair's_order": {"agree": 1, "disagree": 0}}, "all methods": {"on_each_member's_sign": {"agree": 2, "disagree": 0}, "on_each_pair's_order": {"agree": 1, "disagree": 0}}, "rev-vdW-DF2 against r²SCAN+rVV10": {"on_each_member's_sign": {"agree": 2, "disagree": 0}, "on_each_pair's_order": {"agree": 1, "disagree": 0}, "mean_difference": -0.075, "mean_absolute_difference_as_percent_of_the_mean_size": 9.8, "mean_absolute_difference_in_changes_between_members_as_percent_of_their_mean_size": 11.5}, "RPBE against r²SCAN+rVV10": {"on_each_member's_sign": {"agree": 2, "disagree": 0}, "on_each_pair's_order": {"agree": 1, "disagree": 0}, "mean_difference": -0.13, "mean_absolute_difference_as_percent_of_the_mean_size": 17.0, "mean_absolute_difference_in_changes_between_members_as_percent_of_their_mean_size": 42.6}}}, {"quantity": "the largest rise on the whole way from the reactants to the products, any desorption included, in eV", "methods_and_checks": ["Plane-wave PAW DFT on slabs in the DFT code, with no zero-point terms. A learned potential proposed the structures, r²SCAN+rVV10 converged them, and any other method is a single point on those. This sort of step hasn't been checked against measurements. Where 17 of our saddles' energies from the gas were set against experiments, mostly for small molecules on silicon and metals, r²SCAN+rVV10 was off by 0.38 eV on average (70% of their mean size), and too low in 16. On the same structures the error was 0.30 eV (55%) in rev-vdW-DF2, 0.28 eV (51%) in RPBE. RPBE has no dispersion term, so can put a state that dispersion binds, as it does a large adsorbed molecule, far too high. The methods' agreement is therefore also counted without it."], "members": [{"member": "Cl", "r²SCAN+rVV10": 0.46, "rev-vdW-DF2": 0.42, "RPBE": 0.46}, {"member": "NMe₂", "r²SCAN+rVV10": 1.07, "rev-vdW-DF2": 0.96, "RPBE": 0.81}], "agreement": {"margin": 0.03, "all methods but RPBE": {"on_each_member's_sign": {"agree": 2, "disagree": 0}, "on_each_pair's_order": {"agree": 1, "disagree": 0}}, "all methods": {"on_each_member's_sign": {"agree": 2, "disagree": 0}, "on_each_pair's_order": {"agree": 1, "disagree": 0}}, "rev-vdW-DF2 against r²SCAN+rVV10": {"on_each_member's_sign": {"agree": 2, "disagree": 0}, "on_each_pair's_order": {"agree": 1, "disagree": 0}, "mean_difference": -0.075, "mean_absolute_difference_as_percent_of_the_mean_size": 9.8, "mean_absolute_difference_in_changes_between_members_as_percent_of_their_mean_size": 11.5}, "RPBE against r²SCAN+rVV10": {"on_each_member's_sign": {"agree": 2, "disagree": 0}, "on_each_pair's_order": {"agree": 1, "disagree": 0}, "mean_difference": -0.13, "mean_absolute_difference_as_percent_of_the_mean_size": 17.0, "mean_absolute_difference_in_changes_between_members_as_percent_of_their_mean_size": 42.6}}}, {"quantity": "the reaction energy, in eV", "methods_and_checks": ["Plane-wave PAW DFT on slabs in the DFT code, with no zero-point terms. A learned potential proposed the structures, r²SCAN+rVV10 converged them, and any other method is a single point on those. This sort of step hasn't been checked against measurements. Where 17 of our saddles' energies from the gas were set against experiments, mostly for small molecules on silicon and metals, r²SCAN+rVV10 was off by 0.38 eV on average (70% of their mean size), and too low in 16. On the same structures the error was 0.30 eV (55%) in rev-vdW-DF2, 0.28 eV (51%) in RPBE. RPBE has no dispersion term, so can put a state that dispersion binds, as it does a large adsorbed molecule, far too high. The methods' agreement is therefore also counted without it."], "members": [{"member": "Cl", "r²SCAN+rVV10": 0.17, "rev-vdW-DF2": 0.21, "RPBE": 0.34}, {"member": "NMe₂", "r²SCAN+rVV10": 0.4, "rev-vdW-DF2": 0.36, "RPBE": 0.16}], "agreement": {"margin": 0.03, "all methods but RPBE": {"on_each_member's_sign": {"agree": 2, "disagree": 0}, "on_each_pair's_order": {"agree": 1, "disagree": 0}}, "all methods": {"on_each_member's_sign": {"agree": 2, "disagree": 0}, "on_each_pair's_order": {"agree": 0, "disagree": 1}}, "rev-vdW-DF2 against r²SCAN+rVV10": {"on_each_member's_sign": {"agree": 2, "disagree": 0}, "on_each_pair's_order": {"agree": 1, "disagree": 0}, "mean_difference": 0.0, "mean_absolute_difference_as_percent_of_the_mean_size": 14.0, "mean_absolute_difference_in_changes_between_members_as_percent_of_their_mean_size": 34.8}, "RPBE against r²SCAN+rVV10": {"on_each_member's_sign": {"agree": 2, "disagree": 0}, "on_each_pair's_order": {"agree": 0, "disagree": 1}, "mean_difference": -0.035, "mean_absolute_difference_as_percent_of_the_mean_size": 71.9, "mean_absolute_difference_in_changes_between_members_as_percent_of_their_mean_size": 178.3}}}]}